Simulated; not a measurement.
{"material": "amorphous Ta₉₃Si₇ oxide", "nominal_atomic_percent": {"O": 71.14, "Si": 2.02, "Ta": 26.84}, "how_its_cells_were_made": "The learned potential PET-MAD-S 1.6 cooled 6 melts of about 97 atoms (starting temperature 4400 to 4500 K) at 96 to 98 K/ps, with its pressure corrected to DFT's, to 45% of their starting temperature, and then to 300 K in a few ps. VASP, in r²SCAN+rVV10 without spin, then relaxed each glass's atoms and volume at 0 K. Springs kept the hot anions from pairing. So fast a quench leaves more disorder than a real glass has, and the composition may really crystallise or unmix.", "cells": 6, "density": {"method": "The volume that VASP's r²SCAN+rVV10 gave after the learned potential's quench.", "known_error": "It was 4% from the measured density (root mean square) in 45 oxide glasses and dense films.", "g_per_cm3": 7.03}, "thermal_conductivity": {"method": "Calculated by the harmonic theory of Allen and Feldman, in r²SCAN+rVV10 without spin, by our plane-wave PAW DFT code. That relaxed each cell's atoms again at its volume, to 0.003 eV/Å, and found its force constants by perturbation theory, at 500 eV and Γ. They were interpolated to 4×4×4 wavevectors, with the long-ranged forces of the Born charges. A mode's diffusivity sums its couplings to the others by the heat flux, and we gave that sum's delta function a Gaussian's standard deviation of 1.1 to 1.2 meV, which is four spacings of the lower half of the modes. The modes have Bose–Einstein statistics, and the structure is frozen at every temperature. Anharmonicity, the long free paths of sound waves, any electrons' heat and a film's interfaces are left out.", "known_error": "It usually reads low, and it failed its check on films. For about 55 bulk oxide glasses at room temperature, it gave a median 0.8 of the measured value, and 0.65 to 1.1 for eight in ten. About a quarter of those were measured as diffusivities, which we multiplied by our own heat capacities. For 19 oxide and nitride films the median was 0.8 too, but that range was 0.5 to 1.6, and it predicted the changes between one laboratory's films no better than assuming none. In–Zn and In–Ga–Zn oxides read 0.45 to 0.75, and no oxide of Hf or Zr could be checked. Other temperatures are nearly unchecked, and the cold values can be much lower still, as Si₃N₄'s was at 100 K.", "numerical_tests": "In tests on three to fourteen oxide cells each, other k-points, a higher cutoff or HSE06 moved the value at 300 K by under 2%. Twice the atoms moved Al₂O₃'s by 2%, and SiO₂'s by −1 ± 8%. VASP's force constants, with our own sum, agreed within 3% in two cells.", "cautions": ["Some of these results are doubtful; see the notes after them."], "at_300_k_w_per_m_k": 0.624, "its_standard_error_over_the_cells": 0.003, "by_cell_at_300_k_w_per_m_k": {"1": 0.626, "2": 0.631, "3": 0.616, "4": 0.62, "5": 0.618, "6": 0.632}, "thermal_diffusivity_at_300_k_mm2_per_s": 0.295, "by_temperature_w_per_m_k": {"100 K": 0.342, "150 K": 0.45, "200 K": 0.526, "250 K": 0.582, "300 K": 0.624, "400 K": 0.68, "500 K": 0.714, "600 K": 0.736}, "notes_on_the_results": {"cautions": ["In cells 1 and 3, some interpolated modes away from Γ are imaginary, and are left out."]}}, "minimum_thermal_conductivity": {"method": "Cahill and Pohl's formula, for comparison, with the speeds of sound from Voigt's averages of VASP's r²SCAN+rVV10 elastic constants. For those a learned potential proposed how the ions follow a strain.", "known_error": "For about 75 oxides and nitrides, the value at 300 K was a median 1.0 times the measured one, and 0.7 to 1.6 for eight in ten. Such cells' Young's moduli average about a fifth under the measured ones, so the speeds are probably a tenth low.", "longitudinal_and_transverse_speeds_km_per_s": [3.81, 2.2], "at_300_k_w_per_m_k": 0.73, "at_high_temperature_w_per_m_k": 0.78}, "thermodynamics": {"method": "Our harmonic sums over the same r²SCAN+rVV10 modes of our DFT code, at constant volume.", "known_error": "They weren't checked against measurements. They leave out anharmonicity, expansion, the glass transition and the configurational entropy.", "heat_capacity_j_per_g_k": {"100 K": 0.131, "150 K": 0.191, "200 K": 0.238, "250 K": 0.273, "300 K": 0.3, "400 K": 0.337, "500 K": 0.359, "600 K": 0.373}, "vibrational_entropy_at_300_k_j_per_k_and_mole_of_atoms": 20.2, "zero_point_energy_mev_per_atom": 73.7}, "vibrations": {"method": "Our sums over the same harmonic r²SCAN+rVV10 modes and Allen–Feldman diffusivities of our DFT code, with the cells pooled. A participation ratio is 1 where all atoms share a mode's energy equally.", "known_error": "They weren't checked against measurements. In four cells of various glasses, VASP's wavenumbers agreed within about 5 cm⁻¹ (root mean square). So small a cell describes the lowest band poorly, and overstates a localised mode's participation ratio.", "columns": ["per cent of the modes", "their mean diffusivity in mm²/s", "per cent of the conductivity at 300 K", "their mean participation ratio at Γ", "per cent of the infrared intensity at Γ, by the Born charges of every cell"], "by_wavenumber_per_cm": {"0 to 100": [11.4, 0.514, 27.1, 0.26, 0.6], "100 to 200": [17.5, 0.319, 24.8, 0.36, 4.0], "200 to 300": [15.6, 0.28, 18.0, 0.38, 10.8], "300 to 400": [13.7, 0.263, 13.3, 0.34, 11.5], "400 to 500": [11.5, 0.159, 6.0, 0.23, 9.0], "500 to 600": [6.9, 0.127, 2.4, 0.15, 13.6], "600 to 700": [8.5, 0.197, 3.6, 0.18, 28.1], "700 to 800": [4.1, 0.228, 1.6, 0.17, 11.2], "800 to 900": [4.0, 0.37, 2.0, 0.22, 5.4], "900 to 1000": [4.5, 0.233, 1.1, 0.17, 3.3], "1000 to 1100": [2.2, 0.098, 0.2, 0.07, 2.2], "1100 to 1200": [0.2, 0.031, 0.0, 0.03, 0.3]}}, "dielectric_response": {"method": "Perturbation theory in r²SCAN+rVV10 by our DFT code, on a shifted 2×2×2 mesh, with the ions' part from the harmonic modes at Γ. One soft mode can dominate that part in a cell, so these are medians over every cell.", "known_error": "These weren't themselves checked against measurements. In 356 oxide cells both constants were a median 2% above those of a method in VASP, whose static constant erred by about 25% against measured oxides. That one was 1.6 to 1.8 times too high for five of nine films with much La or Zr, and only 0.4 to 0.6 of the four highest measured constants, those of Nb₂O₅, SrTa₂O₆, LaLuO₃ and a bismuth borate.", "electronic_dielectric_constant": 4.06, "static_dielectric_constant": 17.1, "mean_born_charges_e": {"O": -2.42, "Si": 4.2, "Ta": 6.1}}, "run_times": ["r²SCAN+rVV10 relaxation, perturbation theory with a field and Allen–Feldman sums in our DFT code, 6 runs (97 atoms): 437 to 629 s each on 16 vCPUs (AMD EPYC)."]}